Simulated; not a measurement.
{"material": "amorphous Ti₀.₆Ga₀.₄O₁.₃₁N₀.₃₃ on GaN", "family": "amorphous insulators on GaN and silicon carbide", "design": {"channel": "GaN", "host": "Ti", "guest": "Ga", "share": 0.4, "nitrogen": 0.2}, "what": "one cell of amorphous Ti₀.₆Ga₀.₄O₁.₃₁N₀.₃₃", "formula": "Ga17Ti26N15O55", "method": "Quenched from the melt with the learned potential PET-MAD, which also gave the vibrations, and relaxed with its cell in r²SCAN (our DFT code). The gap with vibrations is from one snapshot, so its difference from the gap at rest is noisy. A gap is at Γ. It passes over one filled level for every 20 anions, and up to as many empty ones that are spread over fewer than ten atoms. The optical permittivity is from r²SCAN in VASP.", "check_against_measurements": {"summary": "Barriers for holes were compared with 18 photoemission values from three groups, mostly of simple oxides on GaN. A change of insulator within one group's values was 0.63 eV off, against 1.03 eV for predicting no change, but among the metal oxides alone it was hardly better than predicting no change. Barriers for electrons failed the same check (1.6 eV off, no better than no change), and oxynitrides, the interface's own dipole and the other properties are unchecked.", "properties": {"barrier for holes": {"bar": "missed, with an error in a change of 0.63 eV, where 0.5 was allowed and predicting no change gives 1.03", "least_change_taken_as_resolved": "0.65 eV"}}, "failed": {"barrier for electrons": "an error in a change of 1.63 eV, against a bar of 0.50 and 1.60 for predicting no change"}}, "known_limit": "Against 12 measured cases on GaN and SiC, ten of this method's conduction edges were within about 0.8 eV, as often high as low. MgO's was about 3 eV too low, and that of an oxide of Al and Ti 1.5 eV too high. So a change in the barrier for electrons between insulators was no better than predicting none.", "caveats": ["By our own rule, a cell is partly crystallised if its cations' strongest Bragg peak is over half a perfect crystal's. Glassy ones have 0.15 to 0.4 of it, and some lie between.", "The hybrid's gaps of these glasses can miss those of real films by about 2 eV either way. Silica's is 9.9 eV against a measured 8.9 (Afanas'ev and Stesmans, 2000), and MgO's barriers on GaN are 2.3 eV for holes and 0.1 for electrons, against a measured 1.2 and 2.8 (Supardan and colleagues, 2019)."], "quench_ps": 14.7, "partly_crystallised": false, "density_g_cm3": 4.107, "optical_permittivity_zz": 4.835, "gap_ev": {"r2scan": 2.913, "hse06": 3.964, "dielectric_dependent_pbe0": 4.347, "dielectric_dependent_pbe0_with_vibrations": 4.005}, "cations": {"Ga": {"anions_around": 4.235, "median_bond_angstrom": 1.893}, "Ti": {"anions_around": 5.231, "median_bond_angstrom": 1.951}}, "largest_force_left_ev_angstrom": 0.039, "structure_from_learned_potential": {"lattice_angstrom": [[11.281, 0.0, 0.0], [0.0, 11.281, 0.0], [0.0, 0.0, 11.281]], "sites_fractional": [["Ti", 0.8327, 0.5269, 0.2374], ["Ga", 0.4647, 0.8286, 0.2965], ["Ga", 0.1873, 0.0412, 0.9474], ["Ga", 0.26, 0.5178, 0.9582], ["Ti", 0.3261, 0.0495, 0.6795], ["O", 0.1814, 0.3234, 0.2394], ["O", 0.2806, 0.9683, 0.0652], ["N", 0.7585, 0.1847, 0.746], ["Ti", 0.1404, 0.5436, 0.738], ["O", 0.9571, 0.4624, 0.3168], ["O", 0.1366, 0.8958, 0.4908], ["O", 0.8158, 0.0027, 0.8725], ["Ga", 0.5763, 0.5512, 0.251], ["O", 0.8501, 0.0284, 0.108], ["O", 0.6522, 0.4745, 0.7724], ["O", 0.5956, 0.9254, 0.7532], ["O", 0.9468, 0.8438, 0.3348], ["O", 0.5966, 0.3206, 0.6073], ["O", 0.9764, 0.1826, 0.6653], ["Ga", 0.2472, 0.3586, 0.3889], ["O", 0.7914, 0.375, 0.1825], ["Ti", 0.4548, 0.5413, 0.7716], ["Ga", 0.2019, 0.9272, 0.2075], ["Ga", 0.4439, 0.6875, 0.0581], ["O", 0.3188, 0.0618, 0.8451], ["O", 0.5405, 0.1711, 0.8178], ["Ti", 0.6367, 0.3036, 0.7748], ["N", 0.5197, 0.9483, 0.1852], ["O", 0.7062, 0.072, 0.5381], ["Ga", 0.5851, 0.4486, 0.018], ["O", 0.5842, 0.444, 0.3778], ["Ti", 0.6904, 0.9576, 0.1397], ["Ti", 0.2789, 0.6491, 0.251], ["O", 0.9194, 0.6153, 0.734], ["O", 0.5157, 0.4112, 0.1639], ["N", 0.9353, 0.2717, 0.906], ["N", 0.9453, 0.0571, 0.4566], ["Ti", 0.9354, 0.939, 0.991], ["O", 0.3533, 0.2237, 0.6851], ["Ti", 0.5054, 0.2987, 0.2956], ["O", 0.4924, 0.7115, 0.7218], ["Ti", 0.1775, 0.801, 0.6171], ["N", 0.0371, 0.0117, 0.8878], ["Ti", 0.8445, 0.374, 0.0016], ["Ti", 0.3679, 0.2423, 0.866], ["N", 0.6989, 0.6054, 0.5774], ["O", 0.4999, 0.573, 0.9507], ["O", 0.4401, 0.9975, 0.5769], ["N", 0.2829, 0.5226, 0.3689], ["Ti", 0.4533, 0.99, 0.0452], ["Ti", 0.2872, 0.245, 0.1116], ["O", 0.7072, 0.702, 0.8588], ["O", 0.3963, 0.2952, 0.4352], ["O", 0.1499, 0.1777, 0.0452], ["O", 0.1711, 0.635, 0.5911], ["O", 0.1851, 0.0838, 0.6149], ["Ti", 0.6611, 0.053, 0.8272], ["Ti", 0.9168, 0.1365, 0.8145], ["O", 0.9985, 0.8449, 0.6502], ["O", 0.6142, 0.0241, 0.9918], ["O", 0.8963, 0.6429, 0.142], ["O", 0.2982, 0.8779, 0.6958], ["O", 0.7486, 0.9785, 0.2947], ["N", 0.2859, 0.3574, 0.9932], ["O", 0.7964, 0.8359, 0.5119], ["Ti", 0.1002, 0.3162, 0.9403], ["O", 0.2866, 0.6282, 0.0735], ["O", 0.1763, 0.2446, 0.8168], ["Ga", 0.3161, 0.5836, 0.5175], ["Ti", 0.8323, 0.1653, 0.5606], ["Ti", 0.1113, 0.0762, 0.453], ["N", 0.2984, 0.5553, 0.7984], ["O", 0.1455, 0.2516, 0.4707], ["N", 0.5629, 0.8254, 0.4455], ["O", 0.8415, 0.5217, 0.9468], ["O", 0.1145, 0.6627, 0.243], ["O", 0.3896, 0.211, 0.235], ["Ga", 0.5991, 0.4779, 0.5401], ["Ti", 0.7032, 0.7152, 0.4622], ["Ga", 0.7567, 0.5915, 0.7351], ["Ti", 0.0194, 0.3338, 0.2352], ["O", 0.8151, 0.2845, 0.4594], ["N", 0.4741, 0.6739, 0.2221], ["O", 0.1261, 0.7234, 0.7899], ["Ti", 0.999, 0.7576, 0.2086], ["N", 0.2972, 0.8138, 0.281], ["N", 0.0404, 0.8975, 0.1312], ["O", 0.4051, 0.165, 0.0146], ["O", 0.1376, 0.4122, 0.6527], ["O", 0.7335, 0.6202, 0.3279], ["O", 0.7265, 0.8105, 0.0861], ["Ga", 0.6796, 0.9518, 0.4402], ["Ga", 0.4311, 0.3251, 0.5904], ["Ga", 0.5698, 0.7917, 0.8419], ["Ti", 0.7828, 0.6725, 0.0089], ["N", 0.119, 0.0474, 0.2918], ["O", 0.6849, 0.3343, 0.9577], ["O", 0.9273, 0.1951, 0.2541], ["O", 0.4717, 0.8241, 0.9697], ["N", 0.4359, 0.4965, 0.6023], ["O", 0.4669, 0.3727, 0.8312], ["Ga", 0.955, 0.8911, 0.4971], ["Ga", 0.1336, 0.2485, 0.6476], ["O", 0.0037, 0.3843, 0.0875], ["O", 0.63, 0.2021, 0.2865], ["Ga", 0.7797, 0.2536, 0.3036], ["Ti", 0.952, 0.0146, 0.2593], ["Ti", 0.4525, 0.835, 0.5999], ["Ti", 0.9754, 0.7558, 0.7852], ["O", 0.3446, 0.7494, 0.5226], ["O", 0.6842, 0.564, 0.1072], ["O", 0.102, 0.4805, 0.8963], ["O", 0.9148, 0.7768, 0.9412]]}, "structure_after_r2scan": {"lattice_angstrom": [[11.406, 0.201, 0.089], [0.201, 11.139, 0.104], [0.089, 0.104, 11.206]], "sites_fractional": [["Ti", 0.8367, 0.5219, 0.2467], ["Ga", 0.4567, 0.8244, 0.2982], ["Ga", 0.1928, 0.0365, 0.9458], ["Ga", 0.2506, 0.5133, 0.9554], ["Ti", 0.3244, 0.0679, 0.6803], ["O", 0.1876, 0.3315, 0.2267], ["O", 0.2861, 0.9673, 0.0684], ["N", 0.7676, 0.1719, 0.7393], ["Ti", 0.1233, 0.548, 0.7322], ["O", 0.9585, 0.4519, 0.3233], ["O", 0.1376, 0.9139, 0.4966], ["O", 0.8329, 0.0062, 0.877], ["Ga", 0.5783, 0.5488, 0.2423], ["O", 0.8496, 0.0222, 0.1129], ["O", 0.757, 0.428, 0.7538], ["O", 0.6226, 0.9209, 0.7618], ["O", 0.9556, 0.8301, 0.3444], ["O", 0.5938, 0.3263, 0.6156], ["O", 0.9695, 0.1777, 0.6442], ["Ga", 0.2442, 0.3608, 0.382], ["O", 0.7777, 0.3807, 0.1915], ["Ti", 0.4387, 0.5544, 0.7712], ["Ga", 0.1965, 0.9285, 0.2075], ["Ga", 0.441, 0.6908, 0.0531], ["O", 0.3204, 0.0781, 0.8478], ["O", 0.555, 0.1718, 0.8275], ["Ti", 0.6638, 0.3053, 0.7719], ["N", 0.5198, 0.9456, 0.1911], ["O", 0.6941, 0.0758, 0.5293], ["Ga", 0.5705, 0.4455, 0.004], ["O", 0.5771, 0.4434, 0.3766], ["Ti", 0.6907, 0.9526, 0.1426], ["Ti", 0.2801, 0.6463, 0.2473], ["O", 0.9433, 0.6178, 0.7325], ["O", 0.5121, 0.4129, 0.1581], ["N", 0.9238, 0.2578, 0.9221], ["N", 0.932, 0.0526, 0.4496], ["Ti", 0.9422, 0.935, 0.9954], ["O", 0.3576, 0.2416, 0.7054], ["Ti", 0.4999, 0.3008, 0.2957], ["O", 0.4861, 0.7246, 0.7244], ["Ti", 0.1772, 0.8124, 0.6186], ["N", 0.0483, 0.9974, 0.8857], ["Ti", 0.8373, 0.3687, 0.0131], ["Ti", 0.4083, 0.2408, 0.8716], ["N", 0.6936, 0.6027, 0.5859], ["O", 0.5057, 0.5888, 0.9377], ["O", 0.4484, 0.0086, 0.5945], ["N", 0.283, 0.5251, 0.3705], ["Ti", 0.4597, 0.9871, 0.0484], ["Ti", 0.2882, 0.243, 0.1053], ["O", 0.7175, 0.6867, 0.8513], ["O", 0.3889, 0.2949, 0.4425], ["O", 0.153, 0.1748, 0.041], ["O", 0.1648, 0.6424, 0.5903], ["O", 0.2006, 0.1175, 0.591], ["Ti", 0.6774, 0.0488, 0.8336], ["Ti", 0.9374, 0.1361, 0.811], ["O", 0.9948, 0.8505, 0.6484], ["O", 0.6208, 0.0219, 0.9981], ["O", 0.8924, 0.6435, 0.1513], ["O", 0.2886, 0.898, 0.6959], ["O", 0.7495, 0.964, 0.2989], ["N", 0.2919, 0.3491, 0.9768], ["O", 0.7874, 0.8302, 0.5151], ["Ti", 0.0865, 0.3069, 0.9393], ["O", 0.2912, 0.6227, 0.0673], ["O", 0.1114, 0.226, 0.8034], ["Ga", 0.3109, 0.5889, 0.5177], ["Ti", 0.8191, 0.1631, 0.5589], ["Ti", 0.0979, 0.0807, 0.4484], ["N", 0.2868, 0.5595, 0.7949], ["O", 0.1159, 0.2676, 0.4425], ["N", 0.5533, 0.825, 0.4494], ["O", 0.8554, 0.5182, 0.9569], ["O", 0.1185, 0.6458, 0.2266], ["O", 0.3858, 0.2179, 0.2367], ["Ga", 0.599, 0.4783, 0.537], ["Ti", 0.6968, 0.7132, 0.4659], ["Ga", 0.7827, 0.5841, 0.728], ["Ti", 0.026, 0.3176, 0.2492], ["O", 0.8015, 0.2911, 0.4622], ["N", 0.4696, 0.6723, 0.2179], ["O", 0.1307, 0.7356, 0.7929], ["Ti", 0.0028, 0.7491, 0.2117], ["N", 0.2894, 0.811, 0.2851], ["N", 0.0424, 0.8931, 0.1348], ["O", 0.4183, 0.1607, 0.0224], ["O", 0.1358, 0.4173, 0.6448], ["O", 0.7278, 0.6151, 0.3321], ["O", 0.7239, 0.8075, 0.0839], ["Ga", 0.666, 0.9522, 0.44], ["Ga", 0.4293, 0.3339, 0.594], ["Ga", 0.5806, 0.784, 0.8421], ["Ti", 0.7843, 0.6631, 0.0115], ["N", 0.1098, 0.0536, 0.2888], ["O", 0.6855, 0.334, 0.9618], ["O", 0.9152, 0.1919, 0.2562], ["O", 0.4772, 0.8291, 0.9661], ["N", 0.436, 0.5063, 0.6021], ["O", 0.4954, 0.392, 0.8408], ["Ga", 0.9404, 0.8893, 0.4987], ["Ga", 0.1098, 0.2587, 0.6293], ["O", 0.9966, 0.3682, 0.0993], ["O", 0.6243, 0.1993, 0.2888], ["Ga", 0.7693, 0.2549, 0.3081], ["Ti", 0.9411, 0.0122, 0.2617], ["Ti", 0.4436, 0.8414, 0.6035], ["Ti", 0.9816, 0.7667, 0.7904], ["O", 0.3345, 0.7578, 0.5306], ["O", 0.6781, 0.5678, 0.098], ["O", 0.0986, 0.4741, 0.893], ["O", 0.9181, 0.7751, 0.946]]}, "run_times": ["r²SCAN and HSE06 on the channel's crystal in our DFT code (4 atoms): 11 s on 16 vCPUs (Intel Xeon).", "melt, quench and vibrations of the glass with PET-MAD, 6 runs (113 atoms): 3,117 to 3,287 s each on 4 vCPUs (AMD EPYC).", "r²SCAN relaxation of the glass in our DFT code, 6 runs (113 atoms): 217 to 838 s each on 16 vCPUs (AMD EPYC, Intel Xeon).", "levels of the glass in our DFT code, once with HSE06 and twice with dielectric-dependent PBE0, 6 runs (113 atoms): 338 to 875 s each on 16 vCPUs (AMD EPYC, Intel Xeon).", "melt and quench of the insulator on the channel with PET-MAD, 10 runs (295 atoms): 1,272 to 5,015 s each on 16 vCPUs (AMD EPYC).", "r²SCAN relaxation of the stack in our DFT code, 10 runs (385 atoms): 365 to 771 s each on 16 vCPUs (AMD EPYC, Intel Xeon)."]}